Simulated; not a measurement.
{"formula": "Ra3Nb2S7", "space_group": "I4/mmm", "property": "electric field gradients and quadrupole couplings", "method": {"name": "r²SCAN+rVV10", "program": "dft", "known_error": "In our tests on 74 crystals, 83 quadrupole couplings of various elements lay typically 10% from the measured ones, and within 25% four times in five, though small ones can be far off."}, "notes": ["The values leave out spin–orbit coupling.", "The remaining notes are on the crystal's structure and ground state.", "Nearly all the compounds of Ra from which the hull is built are copies of like elements' compounds, so a missing competing phase is likelier than usual."], "caution": "Some of these results are doubtful; see the notes after them.", "values": {"sites": null}, "structure": {"cell": {"a": 4.86, "c": 25.89}, "sites": [["Ra", "2a", 0, 0, 0], ["Ra", "4e", 0, 0, 0.1832], ["Nb", "4e", 0, 0, 0.4056], ["S", "2b", 0, 0, 0.5], ["S", "4e", 0, 0, 0.3068], ["S", "8g", 0, 0.5, 0.0946]], "relaxed_in": "r²SCAN+rVV10", "starting_structure": "a guess, made by putting other elements into another crystal's structure, with its cell estimated from like compounds, by learned potentials and a fit to DFT's volumes"}, "ground_state": {"method": "r²SCAN+rVV10", "program": "dft", "energy_above_hull_meV_per_atom": 18, "magnetic_order": "none"}, "notes_on_the_results": {"notes": ["The gradients are for atoms at rest. Vzz is the tensor's principal value of largest size, in 10²¹ V/m², and η its asymmetry. C_Q is the size of eQVzz/h, for ⁹³Nb, which has spin 9/2 and Q = −320 mb (Stone, IAEA, INDC(NDS)-0833, 2021). A site's number counts its element's sites in the structure's order. None is given as a value, since a gradient at Nb didn't settle.", "The gradient at Nb didn't settle, since its Vzz of about +0.26 changes by 0.19 on a coarser mesh of k-points.", "Vzz at other sites: Ra1 +0.81, Ra2 −3.21, S1 +1.87, S2 +3.61, S3 +2.17.", "At another element's site that isn't called unsure, a coarser mesh of k-points may change the gradient by up to a quarter, or by 0.04 × 10²¹ V/m² where it is small."]}, "run_times": {"this_property": ["r²SCAN+rVV10 single point with electric field gradients (12 atoms, 675 k-points): 10 s on 16 vCPUs (AMD EPYC).", "r²SCAN+rVV10 single point with electric field gradients (12 atoms, 288 k-points): 76 s on 4 vCPUs (Intel Xeon).", "Together these used 7.7 vCPU-minutes."]}}